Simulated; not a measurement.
{"formula": "C14H15AlBCl4NO2", "space_group": "P-1", "property": "band gap", "method": {"name": "HSE06, without phonons or spin–orbit coupling, but for the values that name the coupling", "program": "dft", "known_error": "In our tests on crystals of molecules or rare-gas atoms, HSE06's gap was 2 to 4.6 eV narrower than our G₀W₀'s and 3.8 narrower than one measured band gap, though 0.3 above one edge of absorption."}, "notes": ["HSE06's band edges were sought on its k-mesh, at points where the ground state's bands lie at or near their edges, and where its own levels pointed to a narrower gap. So a place that symmetry doesn't fix is usually taken from those bands, and is only rough.", "Coordinates of k are in the reciprocal axes of the conventional cell."], "values": {"band_gap_eV": 4.01, "gap_type": "indirect", "valence_top_at": "zone-boundary point k = (0.5, 0, 0)", "conduction_bottom_at": "zone-boundary point k = (0.5, 0.5, 0)", "least_direct_gap_eV": 4.08, "least_direct_gap_at": "near k = (0.37, 0.24, −0.26)", "band_gap_with_spin_orbit_eV": 4.01}, "structure": {"cell": {"a": 6.794, "b": 7.574, "c": 17.207, "alpha": 84.74, "beta": 85.98, "gamma": 79.06}, "sites": [["N", "2i", 0.1982, 0.0992, 0.3332], ["H", "2i", 0.0271, 0.9411, 0.408], ["H", "2i", 0.099, 0.5805, 0.8695], ["H", "2i", 0.1055, 0.2178, 0.3469], ["H", "2i", 0.1799, 0.8472, 0.7041], ["H", "2i", 0.1829, 0.5035, 0.1952], ["H", "2i", 0.2238, 0.0158, 0.4527], ["H", "2i", 0.2871, 0.8142, 0.1046], ["H", "2i", 0.2824, 0.8384, 0.3883], ["H", "2i", 0.3133, 0.9546, 0.8184], ["H", "2i", 0.4184, 0.919, 0.2167], ["H", "2i", 0.4162, 0.233, 0.2729], ["H", "2i", 0.3872, 0.7409, 0.9779], ["H", "2i", 0.4322, 0.1996, 0.3765], ["H", "2i", 0.4694, 0.5749, 0.8577], ["H", "2i", 0.5113, 0.013, 0.3192], ["Al", "2i", 0.1953, 0.4399, 0.6246], ["B", "2i", 0.1026, 0.156, 0.9339], ["C", "2i", 0.0236, 0.0807, 0.8647], ["C", "2i", 0.0546, 0.3845, 0.1073], ["C", "2i", 0.08, 0.9223, 0.7465], ["C", "2i", 0.1036, 0.2932, 0.041], ["C", "2i", 0.1255, 0.0419, 0.2624], ["C", "2i", 0.1533, 0.9838, 0.8102], ["C", "2i", 0.1828, 0.8888, 0.1457], ["C", "2i", 0.1812, 0.9626, 0.4011], ["C", "2i", 0.2141, 0.4303, 0.1431], ["C", "2i", 0.2587, 0.9489, 0.2092], ["C", "2i", 0.3005, 0.2489, 0.0108], ["C", "2i", 0.4058, 0.1392, 0.3241], ["C", "2i", 0.4115, 0.3853, 0.113], ["C", "2i", 0.4595, 0.2925, 0.0456], ["O", "2i", 0.0218, 0.7667, 0.0058], ["O", "2i", 0.3024, 0.1616, 0.9437], ["Cl", "2i", 0.1217, 0.5397, 0.3488], ["Cl", "2i", 0.2324, 0.6925, 0.5635], ["Cl", "2i", 0.3059, 0.2171, 0.5561], ["Cl", "2i", 0.346, 0.4078, 0.732]], "relaxed_in": "r²SCAN+rVV10", "starting_structure": "a measured one from the Crystallography Open Database"}, "ground_state": {"method": "r²SCAN+rVV10", "program": "dft", "energy_above_hull_meV_per_atom": 172, "band_gap_eV": 3.26, "magnetic_order": "none"}, "notes_on_the_results": {"notes": ["Spin–orbit coupling doesn't change the gap in r²SCAN on this structure, and so is taken not to change HSE06's."]}, "run_times": {"this_property": ["HSE06 single point with band energies (76 atoms, 9 k-points, bands at 8 k-points): 49 s on 32 vCPUs (Intel Xeon).", "r²SCAN single point, 2 runs (76 atoms): 12 s (12 k-points) and 19 s (50 k-points) on 16 vCPUs.", "r²SCAN single point with band energies, 2 runs (76 atoms, 12 k-points): 21 s (bands at 45 k-points) and 24 s (bands at 59 k-points) on 16 vCPUs (AMD EPYC).", "r²SCAN+SOC single point with band energies (76 atoms, 12 k-points, with a search for the band edges over many further k-points): 62 s on 16 vCPUs (Intel Xeon).", "Together these used 63 vCPU-minutes.", "Of these, the runs added for a study of the band edges with spin–orbit coupling (methods run: r²SCAN, r²SCAN+SOC) used 37 vCPU-minutes.", "A calculation may also rest on runs that weren't added for it."]}}